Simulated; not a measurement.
{"formula": "TlNbCl6", "space_group": "C2/c", "property": "refractive index and optical absorption", "method": {"name": "r²SCAN+rVV10 by independent particles, moved to HSE06's gap, without excitons, local fields, phonons or spin–orbit coupling", "program": "dft", "known_error": "In our tests on 54 crystals with direct gaps over 1.2 eV, it missed the refractive index measured below the gap by 3% on average, while Abbe numbers were about a quarter too high, and absorption near the edge was often only half the measured."}, "notes": ["If p, d or f levels of Tl form a band edge, spin–orbit coupling mixes them, which can brighten a weak or forbidden transition, though not one that parity forbids, and can shrink the spread between polarisations.", "The onsets share the error of HSE06's gap. We have no test on such crystals, and in our tests on other compounds of early transition metals HSE06 was usually wider than the measured gap, mostly an edge of absorption, by 0.4 to 1.0 eV.", "In our tests on five halides of Tl or Pb, HSE06's gap with the coupling was 0.4 to 1.0 eV narrower than the measured one.", "The remaining notes are on the crystal's structure and ground state.", "The gap of a halide in r²SCAN+rVV10 is typically 25 to 35% too narrow, by our tests."], "values": {"refractive_index_at_long_wavelengths": 2.2, "electronic_permittivity": 4.85, "refractive_index_at_589_nm": 2.36, "refractive_index_at_589_nm_by_polarisation": {"along b": 2.32, "at 23° from c": 2.36, "at 12° from a": 2.41}, "birefringence_at_long_wavelengths": 0.057, "birefringence_at_589_nm": 0.086, "abbe_number": 8.7, "onset_of_direct_absorption_at_1_per_μm_eV": 3.24, "onset_above_band_gap_eV": 0.07, "onset_of_direct_absorption_at_10_per_μm_eV": 3.42, "direct_absorption_at_589_nm_per_μm": 0, "efficiency_of_an_ideal_solar_cell_0.5_μm_thick_by_direct_absorption_percent": 2.6}, "structure": {"cell": {"a": 11.685, "b": 6.094, "c": 11.768, "beta": 101.14}, "sites": [["Tl", "4e", 0, 0.0839, 0.25], ["Nb", "4c", 0.25, 0.25, 0], ["Cl", "8f", 0.076, 0.4031, 0.8936], ["Cl", "8f", 0.1447, 0.0671, 0.5329], ["Cl", "8f", 0.2121, 0.4086, 0.1722]], "relaxed_in": "r²SCAN+rVV10", "starting_structure": "a calculated one from the Materials Project"}, "ground_state": {"method": "r²SCAN+rVV10", "program": "dft", "energy_above_hull_meV_per_atom": 0, "magnetic_order": "none"}, "notes_on_the_results": {"notes": ["Every transition is moved up by 0.78 eV, which makes the least direct gap 3.17 eV, as in HSE06. That is also its band gap.", "The transition across r²SCAN+rVV10's least direct gap, at Γ, is weak: its Kane energy 2|p|²/m is 0.27 eV, as a mean over polarisations. That is summed over the 2 transitions within about 0.03 eV of the lowest. The first transition at that point whose mean Kane energy is 1 eV or more lies 0.24 eV higher.", "Some polarisation reaches 1 per μm at 3.20 eV, and at 3.32 eV all of them do, a spread of 0.12 eV. The first polarisation lies nearly perpendicular to the bc plane and the last perpendicular to the ab plane, 83° apart.", "Up to 10 eV, the mean ε₂, smoothed by 0.1 eV, has peaks of 9.5 at 3.8 eV and 6.1 at 7.1 eV.", "Sunlight (AM1.5G) offers 1.2 mA/cm² above the band gap of 3.17 eV, of which a film 500 nm thick on a mirror, with no reflection at its front, absorbs 1.0. With only the radiative loss of a perfect absorber with that gap, a film's efficiency would be 2.6%."]}, "run_times": {"this_property": ["HSE06 single point with band energies (16 atoms, 24 k-points, bands at 5 k-points): 76 s on 16 vCPUs (Intel Xeon).", "r²SCAN+rVV10 single point with independent-particle optics (16 atoms, 50 k-points, 153 bands, k·p interpolation between the k-points): 36 s on 4 vCPUs (AMD EPYC).", "r²SCAN+rVV10 single point with independent-particle optics (16 atoms, 50 k-points, 1 k-point for the optics, 39 empty bands): 23 s on 4 vCPUs (AMD EPYC).", "Together these used 24 vCPU-minutes."]}}